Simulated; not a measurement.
{"material": "amorphous Hf₅₁Al₂₅La₂₄ oxide", "family": "amorphous high-κ oxides", "design": {"base": "Hf", "second": "La", "second_percent": 24, "third": "Al", "third_percent": 25, "fourth": null, "fourth_percent": 0, "nitrogen": 0}, "nominal_atomic_percent": {"Al": 9.07, "Hf": 18.51, "La": 8.71, "O": 63.7}, "method": "The learned potential PET-MAD-S 1.6 cooled 6 melts of about 101 atoms (starting temperature 4100 to 4500 K) at 89 to 99 K/ps, with its pressure corrected to DFT's, to 45% of their starting temperature, and then to 300 K in a few ps. r²SCAN+rVV10 then relaxed each glass's atoms and volume at 0 K. Springs kept the hot anions from pairing. So fast a quench leaves more disorder than a real glass has, and the composition may really crystallise or unmix. VASP then calculated the cells in r²SCAN+rVV10 at one k-point, without spin. A cell counts as relaxed if no force is over 0.15 eV/Å. A learned potential proposes how the ions follow a strain or a field, and directions in which it slides are pinned. That can leave one cell's modulus a fifth too high. The moduli are Voigt's averages, an upper bound. Neighbours are counted within 1.32 times the cation's usual distance to its three nearest anions, and their means are over the cations. The mean bond length averages each kind of bond's median. The formation energy is from the elements' crystals and molecules, whose runs had their own cutoff and k-meshes, with no correction. The electrons' responses are plain r²SCAN's. The spectrum is of independent electrons on a finer mesh, with the empty bands raised by HSE06's shift. Tauc's line is fitted where α is 30,000 to 200,000 per cm, and no gap is given where it ends well below the cells' lowest transitions. The index is at 633 nm, from ε∞ in a finite field, with that spectrum's dispersion.", "check_against_measurements": {"summary": "Against measurements on dense films and bulk glasses of oxides and oxynitrides, this method's mean error, and its root-mean-square error in a change, were: density 1% low and 5% (45 cases); Young's modulus 18% low and 21% (29 cases); index 1% high and 3% (34 cases); dielectric constant κ 3% low and 37% (76 cases); Tauc gap 13% low and 23% (31 cases, and 1 with no value). Over amorphous materials of all sorts, they were 1% high and 2% for 50 bond lengths, and 1% high and 13% for 53 coordination numbers. No formation energy or thermal conductivity was compared.", "properties": {"density": {"bar": "met", "least_change_taken_as_resolved": "12%"}, "Young's modulus": {"bar": "missed, with an error in a change of 21% (23% among films), against a bar of 11% and 64% for predicting no change", "least_change_taken_as_resolved": "26%"}, "refractive index": {"bar": "missed, with an error in a change of 4.1% among films, against a bar of 3.5% and 19% for predicting no change", "least_change_taken_as_resolved": "7%"}, "dielectric constant κ": {"bar": "missed, with an error in a change of 37% (45% among films), against a bar of 15% and 90% for predicting no change", "least_change_taken_as_resolved": "57%"}, "Tauc gap": {"bar": "missed, with an error in a change of 23%, against a bar of 9% and 39% for predicting no change", "least_change_taken_as_resolved": "26%"}, "mean bond length": {"bar": "missed, with an error in a change of 2.7% among films, against a bar of 2% and 22% for predicting no change", "least_change_taken_as_resolved": "4%"}, "mean coordination number": {"bar": "missed, with an error in a change of 13% (15% among films), against a bar of 10% and 69% for predicting no change", "least_change_taken_as_resolved": "17%"}}}, "density_g_per_cm3": {"mean": 7.362, "standard_error": 0.075, "cells": 6}, "youngs_modulus_gpa": {"mean": 115.187, "standard_error": 3.107, "cells": 6}, "refractive_index": {"mean": 2.001, "standard_error": 0.014, "cells": 4}, "static_dielectric_constant": {"mean": 19.811, "standard_error": 1.229, "cells": 4}, "tauc_gap_ev": {"mean": 5.57, "standard_error": 0.077, "cells": 4}, "mean_coordination": {"mean": 6.155, "standard_error": 0.084, "cells": 6}, "mean_bond_length_angstrom": {"mean": 2.166, "standard_error": 0.007, "cells": 6}, "formation_energy_ev_per_atom": {"mean": -3.638, "standard_error": 0.003, "cells": 6}, "reuss_lower_bound_on_youngs_modulus_gpa": 94.195, "neighbours": {"Al": {"O": {"number": 4.509, "median_distance_angstrom": 1.803}}, "Hf": {"O": {"number": 6.348, "median_distance_angstrom": 2.098}}, "La": {"O": {"number": 7.453, "median_distance_angstrom": 2.516}}, "O": {"Al": {"number": 0.642, "median_distance_angstrom": 1.803}, "Hf": {"number": 1.842, "median_distance_angstrom": 2.098}, "La": {"number": 1.023, "median_distance_angstrom": 2.516}}}, "spectrum": {"note": "Near and below the gap it includes the defect states that so fast a quench leaves.", "photon_energy_ev": [4.6, 5.1, 5.6, 6.1, 6.6, 7.1, 7.6, 8.1, 8.6], "epsilon_2": [0.0, 0.001, 0.043, 0.348, 1.209, 2.546, 3.679, 4.278, 4.603]}, "notes_on_the_results": {"remarks": ["HSE06's highest filled and lowest empty levels at Γ, which may be a defect's, lie 5.48, 5.43, 5.10, 5.63 eV apart in the cells. It puts the six levels on each side of the gap 1.16 eV further apart, on average, than r²SCAN does.", "Tauc's line is fitted to the cells' mean r²SCAN spectrum of independent electrons, raised by that much, where α is 30,000 to 200,000 cm⁻¹. α first reaches 10,000 cm⁻¹ at 5.75 eV and 100,000 cm⁻¹ at 6.40 eV.", "The cells' own indices are 2.020, 2.022, 2.004, 1.959, and those cells' mean density is 7.409 g/cm³."]}, "run_times": ["melt and quench on the learned potential PET-MAD-S 1.6 (with VASP's single points, to correct its pressure), 6 runs (99 to 102 atoms): 6,056 to 7,085 s each on 4 vCPUs (AMD EPYC).", "r²SCAN+rVV10 relaxation in VASP, 6 runs (99 to 102 atoms): 308 to 1,067 s each on 16 vCPUs (AMD EPYC, Intel Xeon).", "r²SCAN response to a field in VASP, 4 runs (99 to 102 atoms): 1,040 to 2,103 s each on 16 vCPUs (AMD EPYC, Intel Xeon).", "r²SCAN+rVV10 force constants in VASP, 4 runs (99 to 102 atoms): 855 to 1,553 s each on 16 vCPUs (AMD EPYC, Intel Xeon).", "r²SCAN+rVV10 elastic constants in VASP, 6 runs (99 to 102 atoms): 1,196 to 1,756 s each on 16 vCPUs (AMD EPYC, Intel Xeon).", "HSE06 levels in VASP, 4 runs (99 to 102 atoms): 230 to 420 s each on 16 vCPUs (AMD EPYC, Intel Xeon).", "r²SCAN optical spectrum in VASP, 4 runs (99 to 102 atoms): 749 to 1,238 s each on 16 vCPUs (AMD EPYC, Intel Xeon)."]}